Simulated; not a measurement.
{"formula": "Sr3MgSi2O8", "space_group": "C2/c", "property": "effective masses", "method": {"name": "r²SCAN without spin–orbit coupling or phonons, as the bare bands' conductivity masses, averaged over each edge's carriers at 300 K", "program": "The DFT code and BoltzTraP2 26.3.1", "known_error": "We have no test on bands as narrow as its holes', whose masses depend strongly on the functional, and whose real carriers often hop as small polarons, while in our tests the electrons' masses of 12 semiconductors were 8% off HSE06's."}, "notes": ["A carrier's mass is the harmonic mean over directions.", "The distance to the next band is the least at one k-point, among the states within 0.1 eV of the edge.", "The remaining notes are on the crystal's structure and ground state.", "The gap in r²SCAN is typically 20 to 30% too narrow, by our tests."], "structure": {"cell": {"a": 9.446, "b": 5.458, "c": 13.887, "beta": 90.84}, "sites": [["Sr", "4e", 0, 0.0552, 0.25], ["Sr", "8f", 0.1728, 0.4836, 0.5875], ["Mg", "4a", 0, 0, 0], ["Si", "8f", 0.1603, 0.4885, 0.8652], ["O", "8f", 0.0766, 0.2919, 0.4231], ["O", "8f", 0.0758, 0.233, 0.8867], ["O", "8f", 0.1712, 0.4278, 0.2549], ["O", "8f", 0.1837, 0.0308, 0.0817]], "relaxed_in": "r²SCAN", "starting_structure": "a calculated one from the Materials Project"}, "values": {"electron_mass_mₑ": 0.45, "electron_masses_by_direction_mₑ": {"at 11° from the normal to the bc plane": 0.43, "along b": 0.45, "at 11° from c": 0.49}, "electron_density_of_states_mass_mₑ": 0.45, "effective_density_of_conduction_states_at_300_K_per_cm3": 7.5e+18, "conduction_bottom_at": "Γ", "distance_to_the_next_conduction_band_eV": 0.69, "hole_mass_mₑ": 7.1, "hole_masses_by_direction_mₑ": {"along [10−1]": 5.1, "at 20° from [101]": 8.1, "along b": 9.7}, "hole_density_of_states_mass_mₑ": 8.0, "effective_density_of_valence_states_at_300_K_per_cm3": 5.7e+20, "valence_top_at": "Γ", "distance_to_the_next_valence_band_eV": 0.0}, "ground_state": {"method": "r²SCAN", "program": "dft", "energy_above_hull_meV_per_atom": 0, "magnetic_order": "none"}, "run_times": {"this_property": ["r²SCAN single point with band energies, 6 runs (28 atoms, 32 k-points): from 11 s (bands at 43 k-points) to 54 s (bands at 320 k-points) on 16 vCPUs (AMD EPYC), summing to 2.9 min.", "BoltzTraP2, band interpolation and Boltzmann transport (28 atoms, 12 bands, 637 irreducible k-points): 28 s on 4 vCPUs (AMD EPYC).", "Together these used 48 vCPU-minutes."]}}